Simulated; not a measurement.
{"formula": "RaCoIO6", "space_group": "P312", "property": "refractive index and optical absorption", "method": {"name": "r²SCAN by independent particles, moved to HSE06's gap, without excitons, local fields, phonons or spin–orbit coupling", "program": "dft"}, "notes": ["The onsets share the error of HSE06's gap. In our tests on eight compounds of Cr, Fe, Co or Ni without moments, HSE06's gap was always wider than the measured one, by 0.5 to 2.3 eV, about as much as it lay above plain r²SCAN's.", "Coordinates of k are in the reciprocal axes of the conventional cell.", "The remaining notes are on the crystal's structure and ground state.", "Nearly all the compounds of Ra from which the hull is built are copies of like elements' compounds, so a missing competing phase is likelier than usual.", "The gap in r²SCAN is typically 20 to 30% too narrow, by our tests."], "caution": "Some of these results are doubtful; see the notes after them.", "structure": {"cell": {"a": 5.054, "c": 6.049}, "sites": [["Ra", "1a", 0, 0, 0], ["Co", "1d", "1/3", "2/3", 0.5], ["I", "1f", "2/3", "1/3", 0.5], ["O", "6l", 0.3817, 0.002, 0.6765]], "relaxed_in": "r²SCAN", "starting_structure": "a guess, made by putting other elements into another crystal's structure, with its cell estimated from like compounds, by learned potentials and a fit to DFT's volumes"}, "values": {"refractive_index_at_long_wavelengths": 1.91, "electronic_permittivity": 3.66, "refractive_index_at_589_nm": 1.95, "refractive_index_at_589_nm_by_polarisation": {"across c": 1.99, "along c": 1.87}, "birefringence_at_long_wavelengths": 0.103, "birefringence_at_589_nm": 0.12, "abbe_number": 31, "onset_of_direct_absorption_at_1_per_μm_eV": 4.32, "onset_above_band_gap_eV": 0.35, "onset_of_direct_absorption_at_10_per_μm_eV": 4.52, "direct_absorption_at_589_nm_per_μm": 0, "efficiency_of_an_ideal_solar_cell_0.5_μm_thick_by_direct_absorption_percent": 0.0}, "ground_state": {"method": "r²SCAN", "program": "dft", "energy_above_hull_meV_per_atom": 0, "magnetic_order": "none"}, "notes_on_the_results": {"notes": ["The shift to HSE06's gap, of 2.12 eV, is probably set by d or f levels. It would then be false for the other transitions, and this spectrum far from the real one.", "Every transition is moved up by 2.12 eV, which makes the least direct gap 4.18 eV, as in HSE06. The band gap in HSE06 is 3.96 eV, and without phonons nothing is absorbed between the two.", "The transition across r²SCAN's least direct gap, at a point near k = (0.33, 0.33, 0.03), is weak: its Kane energy 2|p|²/m is 0.02 eV, as a mean over polarisations (0.00 across c and 0.06 along c). The first transition at that point whose mean Kane energy is 1 eV or more lies 1.88 eV higher.", "Some polarisation reaches 1 per μm at 4.21 eV, and at 4.35 eV all of them do, a spread of 0.15 eV. By axis, it is first reached at 4.35 eV across c and 4.21 eV along c.", "Up to 11 eV, the mean ε₂, smoothed by 0.1 eV, has 5 peaks, of which the lowest in energy and the most prominent are 1.5 at 4.8 eV, 1.6 at 5.3 eV, 4.9 at 6.5 eV and 4.0 at 8.4 eV.", "The shift exceeds the gap that it corrects, so the strength of the absorption near the edge is uncertain. If p, d or f levels of I form a band edge, spin–orbit coupling mixes them, which can brighten a weak or forbidden transition, though not one that parity forbids, and can shrink the spread between polarisations.", "Spin–orbit coupling, which is left out, narrows the least direct gap by 0.06 eV, and may move the onsets by as much.", "If this gap lies between the filled and the empty d levels of Co, HSE06 may overstate it, since in pyrite it sets such levels over 1 eV farther apart than GW does (Zhang and Jiang, 2021, Front. Chem. 9, 747972). The onsets would then be too high, and the index too low."], "on_the_method": {"known_error": "In our test on pyrite, in which so large a shift was set by d levels, this method put the edge of absorption over 1 eV too high."}}, "run_times": {"this_property": ["HSE06 single point with band energies (9 atoms, 81 k-points, bands at 4 k-points): 42 s on 16 vCPUs (Intel Xeon).", "r²SCAN single point with independent-particle optics, 2 runs (9 atoms, 150 k-points): 13 s (1 k-point for the optics, 24 empty bands) and 21 min (39 empty bands, k·p interpolation between the k-points) on 4 vCPUs.", "Together these used 97 vCPU-minutes."]}}